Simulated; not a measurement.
{"formula": "Tl2Rh2US6", "space_group": "C2/m", "property": "effective masses", "method": {"name": "r²SCAN without spin–orbit coupling or phonons, as the bare bands' conductivity masses, averaged over each edge's carriers at 300 K", "program": "The DFT code and BoltzTraP2 26.3.1", "known_error": "Our tests don't cover masses that fail their checks, or that are from a gap under 0.1 eV."}, "notes": ["In reality an actinide's 5f bands are much changed by spin–orbit coupling and by correlation, which are left out, so the figures for any edge that is made of them are only a rough guide.", "The remaining notes are on the crystal's structure and ground state.", "A partly filled 5f shell has several states in r²SCAN, and a calculation can end in one that is up to 0.1 eV per atom above the lowest, with another gap and another ranking of the magnetic orders.", "The ground state's moments on uranium are the spins alone, without the orbital moments that spin–orbit coupling brings. The real moments on uranium, and their order, may be quite different, or they may vanish.", "r²SCAN puts the filled 5f levels of uranium too high and the empty ones too low, so the real gap may be much wider than r²SCAN's.", "r²SCAN can choose the wrong magnetic order, or give one to a crystal that really has none."], "caution": "Some of these results are doubtful; see the notes after them.", "values": {"electron_mass_mₑ": null, "hole_mass_mₑ": null}, "structure": {"cell": {"a": 6.13, "b": 10.824, "c": 7.907, "beta": 103.58}, "sites": [["Tl", "4g", 0, 0.1554, 0], ["Rh", "4h", 0, 0.3343, 0.5], ["U", "2c", 0, 0, 0.5], ["S", "4i", 0.315, 0, 0.3171], ["S", "8j", 0.2361, 0.1836, 0.6825]], "relaxed_in": "r²SCAN", "starting_structure": "a calculated one from the Alexandria database"}, "ground_state": {"method": "r²SCAN", "program": "dft", "energy_above_hull_meV_per_atom": 30, "magnetic_order": "antiferromagnetic"}, "notes_on_the_results": {"notes": ["Carrier masses, by BoltzTraP2 on the DFT code's bands in r²SCAN without spin–orbit coupling, whose gap is 0.09 eV. They are averaged over the carriers in all of a band edge's valleys at 300 K, with one relaxation time, and over magnetic domains. The figures in these notes are only a guide, and aren't given as values.", "Electrons: 0.32 mₑ at 18° from c, 0.91 along b and 1.11 at 18° from the normal to the bc plane, with a harmonic mean of 0.58. Their density-of-states mass, with all bands and valleys, is 1.03 mₑ. At the edge's own wavevector, the next band of its spin lies 0.70 eV higher. Among the states within 0.1 eV of the edge, that vertical distance falls to about 0.42 eV.", "Holes: 2.61 mₑ at 15° from [10−1], 5.77 along b and 7.55 along [101], with a harmonic mean of 4.35. Their density-of-states mass, with all bands and valleys, is 4.97 mₑ. At the edge's own wavevector, the next band of its spin lies 0.10 eV lower. Among the states within 0.1 eV of the edge, that vertical distance falls to zero.", "The magnetic cell is twice as large as the crystal's primitive cell. That folds the bands, so the next band can be the same one, brought from another wavevector.", "With a gap under 0.1 eV the masses are unsure, since a slight error in the levels could close it, or change a light mass greatly."]}, "run_times": {"this_property": ["r²SCAN single point with band energies, 6 runs (22 atoms, 192 k-points, spin-polarised): from 78 s (bands at 58 k-points) to 4.2 min (bands at 320 k-points) on 16 vCPUs (Intel Xeon), summing to 13 min.", "BoltzTraP2, band interpolation and Boltzmann transport (22 atoms, 10 bands, 555 irreducible k-points): 6 s on 4 vCPUs (AMD EPYC).", "Together these used 3.6 vCPU-hours."]}}